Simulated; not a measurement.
{"formula": "Tl2Zn3RuF12", "space_group": "R-3m", "property": "band gap", "method": {"name": "HSE06, without phonons or spin–orbit coupling", "program": "dft", "known_error": "In our one test on a magnet of a 4d or 5d metal HSE06's gap was about 2 eV wider than the measured one, and in 44 magnetic insulators of 3d metals it missed by 0.7 eV on average."}, "notes": ["The least direct gap is taken within one spin.", "Excitations within a partly filled d shell can absorb light far below this gap.", "Spin–orbit coupling, which is left out, may change this gap.", "Coordinates of k are in the reciprocal axes of the conventional cell.", "The remaining notes are on the crystal's structure and ground state.", "The magnetic orders were compared without spin–orbit coupling, which is strong on Ru, and can change which is lowest.", "r²SCAN can choose the wrong magnetic order, or give one to a crystal that really has none."], "caution": "The crystal's structure or ground state is in some doubt; see the notes after the results.", "values": {"band_gap_eV": 2.56, "gap_type": "indirect", "valence_top_at": "zone-boundary point k = (0.5, 0, 0.5)", "conduction_bottom_at": "zone-boundary point k = (0, 0, 1.5)", "least_direct_gap_eV": 2.6, "least_direct_gap_at": "zone-boundary point k = (0, 0, 1.5)", "band_gap_with_spin_orbit_eV": null}, "structure": {"cell": {"a": 7.241, "c": 18.7}, "sites": [["Tl", "6c", 0, 0, 0.4054], ["Zn", "9d", 0.5, 0, 0.5], ["Ru", "3a", 0, 0, 0], ["F", "18h", 0.1289, 0.8711, 0.9442], ["F", "18h", 0.135, 0.865, 0.1896]], "relaxed_in": "r²SCAN", "starting_structure": "a calculated one from the Alexandria database"}, "ground_state": {"method": "r²SCAN", "program": "dft", "energy_above_hull_meV_per_atom": 45, "band_gap_eV": 0.74, "band_gap_with_spin_orbit_eV": 0.65, "magnetic_order": "ferromagnetic", "kind_of_order_is_decided_in_this_method": false}, "notes_on_the_results": {"notes": ["Both edges belong to the minority spin.", "HSE06 with spin–orbit coupling isn't set up here for magnets. The change that the coupling makes in r²SCAN would leave a gap of 2.47 eV, but what it does to this partly filled shell there needn't hold in HSE06.", "The remaining notes are on the crystal's structure and ground state.", "The magnetic order is undecided, since the lowest states are too close to rank with confidence. The spins lie 7.2 Å or more apart and hardly couple, so they would be paramagnetic at all but the lowest temperatures.", "The gap depends on the order: in r²SCAN and on the same k-points, another state, with opposed spins and no net moment, has a gap that is 0.06 eV wider."]}, "run_times": {"this_property": ["HSE06 single point with band energies (18 atoms, 3×3×3 k-mesh, bands at 3 k-points, spin-polarised): 59 s on 16 vCPUs (Intel Xeon)."]}}